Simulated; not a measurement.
{"formula": "HfTiSbAs", "space_group": "P-6m2", "property": "Bader charges", "method": {"name": "r²SCAN, with Bader's analysis of the density", "program": "our DFT code", "known_error": "In our tests on over 100 crystals, our DFT code's and VASP's mean charges of an element differed by 0.01 e in the median, and by about 0.3 e at most, in perchlorates, where our DFT code's match a calculation with all the electrons."}, "notes": ["Sites are numbered by element in the order of the structure's list, and are given only where an element's atoms differ by 0.05 e or more.", "A Bader charge is not an oxidation state: in a salt it's usually smaller, and in an alloy it also counts how the atoms share the space.", "Our own script averages the atoms' charges, and gives any maximum of the density on a bond between two like atoms of a non-metal or metalloid to those atoms.", "Electrons between the atoms, as in an electride, count as an atom's unless the density has a maximum there.", "The values leave out spin–orbit coupling."], "values": {"mean_charges_e": {"Hf": 1.6, "Ti": 1.37, "Sb": -1.24, "As": -1.73}, "charges_of_unlike_sites_e": {"Sb1": -1.13, "Sb2": -1.34}, "mean_basin_volumes_Å3": {"Hf": 14.8, "Ti": 11.1, "Sb": 30.6, "As": 25.1}}, "structure": {"cell": {"a": 3.829, "c": 12.854}, "sites": [["Hf", "2g", 0, 0, 0.3522], ["Ti", "2h", "1/3", "2/3", 0.1383], ["Sb", "1a", 0, 0, 0], ["Sb", "1d", "1/3", "2/3", 0.5], ["As", "2i", "2/3", "1/3", 0.2382]], "relaxed_in": "r²SCAN", "starting_structure": "a calculated one from the Open Quantum Materials Database"}, "ground_state": {"method": "r²SCAN", "program": "our DFT code", "energy_above_hull_meV_per_atom": 2, "magnetic_order": "none"}, "run_times": {"this_property": ["Our DFT code, r²SCAN single point with Bader charges (8 atoms, 676 k-points): 37 s on 4 vCPUs (AMD EPYC)."]}}